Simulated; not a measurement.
{"formula": "CeYbS3", "space_group": "Cmcm", "property": "a calculation that gave no result", "of": {"calculation": "a slab", "settings": {"faces": 3, "most_electrons": 2100, "hybrid_electrons": 1200, "states": true, "thickness": 12, "hybrid": false}, "face": "(1 0 0)", "cut": "2 of 2"}, "method": {"name": "a slab, for the crystal as relaxed in r²SCAN", "program": "dft"}, "notes": ["The remaining notes are on the crystal's structure and ground state.", "r²SCAN leaves the 4f electron of trivalent Ce at the Fermi level, which can make an insulator a metal. A partly filled 4f shell has several states in r²SCAN, and a calculation can end in one that is up to 0.1 eV per atom above the lowest. r²SCAN binds trivalent Yb too weakly, by about 0.6 eV for each Yb atom beyond its usual error, and divalent YbCl₂ by 0.4, in our tests against measurement. It also puts Yb's filled 4f levels too high, which narrows the gap of a compound of divalent Yb or closes it.", "r²SCAN can give a metal moments that are too large, or that the real one lacks, and can choose the wrong order."], "caution": "The crystal's structure or ground state is in some doubt; see the notes after the results.", "structure": {"cell": {"a": 3.898, "b": 12.758, "c": 9.374}, "sites": [["Ce", "4c", 0, 0.2516, 0.25], ["Yb", "4a", 0, 0, 0], ["S", "4c", 0, 0.9049, 0.25], ["S", "8f", 0, 0.3565, 0.566]], "relaxed_in": "r²SCAN", "starting_structure": "a calculated one from the Materials Project"}, "ground_state": {"method": "r²SCAN", "program": "dft", "energy_above_hull_meV_per_atom": 0, "magnetic_order": "antiferromagnetic"}, "notes_on_the_results": {"notes": ["The slab of (1 0 0) gave no values. A run needed more time or memory than it was given.", "The remaining notes are on the crystal's structure and ground state.", "With an open 4f shell on Yb, the crystal may really have a gap: in our tests r²SCAN left none in NaYbS₂, to which HSE06 gave 2.2 eV."]}, "run_times": {"this_calculation": ["The learned potential PET-OMat, first guess at the structure, which DFT may not use (20 atoms): 6 s on 4 vCPUs (AMD EPYC).", "The learned potential PET-OMat, screening and relaxations of candidate slabs, 4 runs: from 5 s (at most 96 atoms) to 4.2 min (at most 96 atoms, 12 faces) on 16 vCPUs, summing to 6.0 min.", "r²SCAN relaxation in a fixed cell, 2 runs (spin-polarised, cell with vacuum, 6 steps): 7.8 min (40 atoms, 30 k-points) and 8.0 min (60 atoms, 15 k-points) on 16 vCPUs (Intel Xeon).", "r²SCAN relaxation in a fixed cell (120 atoms, 8 k-points, spin-polarised, cell with vacuum, 8 steps): 11 min on 32 vCPUs (Intel Xeon).", "r²SCAN single point, 6 runs (spin-polarised): from 2.2 min (20 atoms, 441 k-points) to 19 min (20 atoms, 612 k-points) on 16 vCPUs (Intel Xeon), summing to 52 min.", "r²SCAN relaxation in a fixed cell, with its SCF unconverged, 2 runs (120 atoms, 8 k-points, spin-polarised, cell with vacuum): 4.5 to 5.6 h each on 32 vCPUs (Intel Xeon).", "r²SCAN relaxation in a fixed cell, out of memory (120 atoms, 8 k-points, spin-polarised, cell with vacuum): 6 s on 32 vCPUs (Intel Xeon).", "Together these used 347 vCPU-hours."]}}